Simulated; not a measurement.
{"formula": "BaTiO3", "space_group": "R3m", "property": "a dopant's or impurity's charge states, levels and formation energy", "of": {"defect": "As on Ti's site"}, "series": ["Guests on Ti's site in BaTiO3 (R3m)", "As on Ti's site in different crystals"], "results": {"r²SCAN": {"method": {"name": "r²SCAN supercell at one k-point, searched from several starting structures in PBEsol, corrected for its size, and set against HSE06's band edges, with the energies of the states that are stable or nearly so from a larger supercell of 130 atoms", "program": "VASP 6.6.1 for the supercells and the alignment of the band edges, and our DFT code for the host's permittivities, gap in HSE06 and competing phases, with our own scripts for the search, the relaxations and the size correction", "known_error": "As it's run here, 16 levels of single donors were 0.12 eV from measured ones on average, or 39% of their mean depth. It gave no value for 4 more, which may be the harder ones. The tests of the method as it's run here weren't blind: the calculation, and our rules for which values count, were refined after results on those cases had been seen, though nothing was fitted to them. With earlier builds and no larger supercell, a blind test missed our pass mark on 20 donors, whose depths were 0.15 eV from measured ones on average (75% of the mean depth). Formation energies were checked only for 8 interstitial 3d metals in Si, and were 0.43 eV (16%) from measured ones on average, and mostly too low.", "formation_energies": "They are VASP's, all raised by 0.10 eV, which is our DFT code's difference from it on single points at a charge of +1, each with its own elements. That is because VASP's PAW files here are lighter."}, "values": {"host_band_gap_in_HSE06_eV": 3.96, "stable_charges": [1, -1], "transition_levels": [{"charges": "+1/-1", "above_valence_band_eV": 2.67, "below_conduction_band_eV": 1.29}], "formation_energy_with_fermi_level_at_valence_band_top_eV": {"+1": -0.92, "0": 2.17, "-1": 4.43}, "formation_energy_with_fermi_level_in_mid_gap_eV": 1.06, "growth_for_these_energies": {"favours_the_defect": "most", "chemical_potentials_from_elements_at_0_K_eV": {"As": 0.0, "Ti": -5.34}, "in_equilibrium_with": ["elemental As", "solid Ba₃(AsO₄)₂ from the Materials Project", "solid Ba₄Ti₁₃O₃₀ from the Materials Project"]}, "capture_of_a_carrier": {"charge_before": -1, "captures": "hole", "zero_phonon_line_eV": 2.26, "relaxation_energy_eV": 0.88, "mean_phonon_energy_meV": 75, "huang_rhys_factor": 11.7, "classical_barrier_to_nonradiative_capture_eV": 0.54, "emission_peak_if_radiative_eV": 1.38, "emission_width_at_300_K_eV": 0.64}}, "bader_charges": {"method": "Bader's partition of r²SCAN's density in our DFT code, on VASP's structures and spins, in units of e. They are usually much smaller than formal charges.", "by_the_cell's_charge": {"+1": {"guest": 2.75, "atom_that_it_replaces": 2.3, "nearest_neighbours": [{"element": "O", "count": 6, "mean_charge": -1.3, "in_the_perfect_crystal": -1.29}]}, "−1": {"guest": 1.81, "atom_that_it_replaces": 2.3, "nearest_neighbours": [{"element": "O", "count": 3, "mean_charge": -1.33, "in_the_perfect_crystal": -1.29}]}}}, "second_code": {"method": "Our DFT code repeated the stable states in r²SCAN as single points on VASP's structures and spins, with its own PAW files and its own energies of the elements. It then searched each for a lower electronic state, with the spin free and the atoms held. The structures, the band edges, any change in a larger supercell and any hydrogen-like estimate are taken from the first calculation, so those aren't checked.", "levels_above_valence_band": {"(+1/−1)": {"VASP_eV": 2.67, "dft_eV": 2.68, "difference_as_percent_of_the_gap": 0.2}}, "formation_energy_from_the_elements_in_mid_gap": {"VASP_eV": 6.31, "dft_eV": 6.41, "difference_as_percent": 1.5}, "search_by_charge": {"+1": "It found no state more than 0.05 eV lower.", "−1": "It found no state more than 0.05 eV lower."}}}, "HSE06": {"method": {"name": "HSE06 supercell at one k-point, with the atoms relaxed from where r²SCAN left them after a search in PBEsol, and corrected for its size, with r²SCAN's changes of energy in a larger supercell of 130 atoms", "program": "Our DFT code, after the semilocal runs in VASP 6.6.1, with our own scripts for the search, the relaxations and the size correction", "known_error": "As it's run here, 19 levels of single donors were 0.10 eV from measured ones on average, or 32% of their mean depth. It gave no value for 1 more, which may be the harder ones. The tests of the method as it's run here weren't blind: the calculation, and our rules for which values count, were refined after results on those cases had been seen, though nothing was fitted to them. With an earlier build of VASP, no larger supercell and the atoms held, a blind test missed our pass mark on 20 donors, whose depths were 0.13 eV from measured ones on average (59% of the mean depth)."}, "values": {"host_band_gap_eV": 4.16, "stable_charges": [1, -1], "transition_levels": [{"charges": "+1/-1", "above_valence_band_eV": 2.73, "below_conduction_band_eV": 1.43}]}}, "DD-RSH-CAM": {"method": {"name": "DD-RSH-CAM supercell at one k-point, with the atoms relaxed from where r²SCAN left them after a search in PBEsol, and corrected for its size, with r²SCAN's changes of energy in a larger supercell of 130 atoms", "program": "Our DFT code, after the semilocal runs in VASP 6.6.1, with our own scripts for the search, the relaxations and the size correction", "known_error": "As it's run here, 20 levels of single donors were 0.15 eV from measured ones on average, or 50% of their mean depth, and mostly too deep. The tests of the method as it's run here weren't blind: the calculation, and our rules for which values count, were refined after results on those cases had been seen, though nothing was fitted to them. With an earlier build of VASP, no larger supercell and the atoms held, a blind test missed our pass mark on 17 donors, whose depths were 0.19 eV from measured ones on average (79% of the mean depth)."}, "values": {"host_band_gap_eV": 5.19, "stable_charges": [1, -1], "transition_levels": [{"charges": "+1/-1", "above_valence_band_eV": 3.35, "below_conduction_band_eV": 1.84}]}}}, "agreement": "The functionals r²SCAN, HSE06 and DD-RSH-CAM agree that this defect can turn positive (a donor level) or negative (an acceptor level), and that it is stable at a charge of +1 and −1. A level counts here however deep it is, and needn't dope the crystal. The one level that can be compared is (+1/−1): r²SCAN, HSE06 and DD-RSH-CAM put it 67%, 66% and 65% of the way up their gaps, and differ by 2% of the gap. These results aren't independent: the hybrids start from r²SCAN's structures and spins, or from each other's, and try no other charge, and r²SCAN takes HSE06's band edges.", "formation_energy_from_the_elements_in_mid_gap": {"about": "The guest comes from its element at 0 K, and any atom that it replaces returns to its own, so no compound limits their chemical potentials. The Fermi level is in the middle of HSE06's gap, and each method has its own lowest charge there. The elements have r²SCAN's structures and magnetic orders in each method, but for weak moments and moves worth under 0.05 eV, and any change that r²SCAN found in a larger supercell is added in each. Unless it's noted otherwise, the r²SCAN and rev-vdW-DF2 values are VASP's, shifted by our DFT code's difference from it on single points in r²SCAN. The HSE06 value comes from the same code and supercells as its levels, with no dispersion forces. The rev-vdW-DF2 value comes from single points in VASP on r²SCAN's structures and spins, at each charge within 0.5 eV of the lowest in r²SCAN. HSE06's and rev-vdW-DF2's formation energies haven't been checked against measurements. HSE06's value rests on elemental Ti, and a hybrid is poorly suited to a metal with partly filled d bands.", "r²SCAN": {"program": "VASP, shifted towards our DFT code", "charge": 1, "energy_eV": 6.41}, "HSE06": {"program": "our DFT code", "charge": 1, "energy_eV": 6.27, "by_charge_with_fermi_level_at_valence_band_top_eV": {"+1": 4.19, "−1": 9.64}}, "rev-vdW-DF2": {"program": "VASP, shifted towards our DFT code", "charge": 1, "energy_eV": 6.19}, "agreement": {"on_the_sign": "they agree", "spread_eV": 0.22, "spread_as_percent_of_the_mean_size": 3}}, "explaining_quantities": {"about": "These are for the first supercell, and the charges that came out stable, except those whose energy is only an estimate. Each functional relaxes from the last one's structure, and stops once it's predicted to gain under 8 meV more (16 in r²SCAN, after its first step), so distances may be a few hundredths of an Å off its own minimum, or still the last one's. One k-point can split bonds that should be equal, by as much as 6% for a soft centre in a narrow gap, and so a splitting of that size doesn't show a real distortion. A guest's move off its site may be false too. Orbitals are Kohn–Sham ones at the supercell's one k-point, which misses the band edges, and count from that functional's own valence-band top with no correction for the cell's charge, so they aren't transition levels. The nearest atoms needn't all be bonded.", "host_band_edges_on_r²SCAN's_structure_with_the_mean_potentials_aligned": {"r²SCAN": {"valence_band_top_eV": 0.0, "conduction_band_bottom_eV": 2.83}, "HSE06": {"valence_band_top_eV": -0.73, "conduction_band_bottom_eV": 3.23}}, "host_static_permittivity_in_r²SCAN_principal_values": [23.8, 46.5, 46.5], "r²SCAN": {"moments_and_shares": "within VASP's atomic spheres", "nearest_atoms_of_the_replaced_atom_Å": {"O": [1.89, 1.89, 1.9, 2.13, 2.14, 2.14]}, "by_charge": {"+1": {"nearest_atoms_Å": {"O": [1.83, 1.84, 1.85, 1.85, 1.99, 2.04]}, "guest_off_its_site_Å": 0.09, "largest_move_of_a_host_atom_Å": 0.23, "the_cell's_moment_μB": 0, "highest_filled_orbital": {"eV": 0.01, "percent_on_the_guest": 0}, "lowest_empty_orbital": {"eV": 2.84, "percent_on_the_guest": 0}}, "-1": {"nearest_atoms_Å": {"O": [1.85, 1.85, 1.87, 2.44, 2.45, 2.46]}, "guest_off_its_site_Å": 0.31, "largest_move_of_a_host_atom_Å": 0.28, "the_cell's_moment_μB": 0, "highest_filled_orbital": {"eV": 1.1, "percent_on_the_guest": 26}, "lowest_empty_orbital": {"eV": 2.95, "percent_on_the_guest": 0}}}}, "HSE06": {"moments_and_shares": "Hirshfeld's and Voronoi's, in our DFT code", "nearest_atoms_of_the_replaced_atom_Å": {"O": [1.85, 1.85, 1.86, 2.18, 2.19, 2.19]}, "by_charge": {"+1": {"nearest_atoms_Å": {"O": [1.71, 1.72, 1.73, 1.74, 2.41, 2.49]}, "guest_off_its_site_Å": 0.23, "largest_move_of_a_host_atom_Å": 0.41, "the_cell's_moment_μB": 0, "highest_filled_orbital": {"eV": -0.07, "percent_on_the_guest": 0}, "lowest_empty_orbital": {"eV": 4.35, "percent_on_the_guest": 0}}, "-1": {"nearest_atoms_Å": {"O": [1.83, 1.83, 1.86, 2.51, 2.51, 2.52]}, "guest_off_its_site_Å": 0.34, "largest_move_of_a_host_atom_Å": 0.36, "the_cell's_moment_μB": 0, "highest_filled_orbital": {"eV": 1.23, "percent_on_the_guest": 30}, "lowest_empty_orbital": {"eV": 4.38, "percent_on_the_guest": 0}}}}, "DD-RSH-CAM": {"moments_and_shares": "Hirshfeld's and Voronoi's, in our DFT code", "nearest_atoms_of_the_replaced_atom_Å": {"O": [1.84, 1.84, 1.85, 2.19, 2.2, 2.2]}, "by_charge": {"+1": {"nearest_atoms_Å": {"O": [1.68, 1.69, 1.71, 1.71, 2.57, 2.61]}, "guest_off_its_site_Å": 0.32, "largest_move_of_a_host_atom_Å": 0.48, "the_cell's_moment_μB": 0, "highest_filled_orbital": {"eV": -0.05, "percent_on_the_guest": 0}, "lowest_empty_orbital": {"eV": 5.4, "percent_on_the_guest": 0}}, "-1": {"nearest_atoms_Å": {"O": [1.81, 1.81, 1.83, 2.56, 2.57, 2.58]}, "guest_off_its_site_Å": 0.39, "largest_move_of_a_host_atom_Å": 0.39, "the_cell's_moment_μB": 0, "highest_filled_orbital": {"eV": 1.42, "percent_on_the_guest": 34}, "lowest_empty_orbital": {"eV": 5.43, "percent_on_the_guest": 0}}}}}, "structure": {"host": {"relaxed_in": "r²SCAN", "relaxed_by": "our DFT code", "cell": {"a": 5.68, "c": 6.994}, "sites": [["Ba", "3a", 0, 0, 0], ["Ti", "3a", 0, 0, 0.4865], ["O", "9b", 0.1634, 0.8366, 0.3496]], "starting_structure": "a measured one from the Crystallography Open Database"}, "defect_in_r²SCAN": {"supercell_vectors_Å": [[-5.68, 6.558, -4.663], [2.84, 8.198, 4.663], [5.68, 6.558, -4.663]], "the_16_nearest_atoms_from_the_guest_by_charge_Å": {"+1": [["O", -1.34, -0.76, -0.98], ["O", 1.24, 0.74, 1.13], ["O", 1.31, -0.78, -1.03], ["O", -0.05, 1.54, -1.02], ["O", -0.04, -1.58, 1.2], ["O", -1.43, 0.8, 1.22], ["Ba", 2.79, 1.63, -1.13], ["Ba", 2.8, -1.6, 1.16], ["Ba", -0.03, -3.24, -1.16], ["Ba", -0.02, 0.0, -3.44], ["Ba", -2.84, 1.62, -1.15], ["Ba", -0.02, 3.27, 1.17], ["Ba", -2.85, -1.63, 1.16], ["Ba", -0.02, 0.01, 3.49], ["Ti", -2.87, 1.65, 2.25], ["Ti", -0.03, -3.32, 2.26]], "-1": [["O", 1.39, -0.61, -1.05], ["O", -1.38, -0.63, -1.05], ["O", 0.01, -1.42, 1.22], ["O", 0.0, 2.11, -1.22], ["O", 1.6, 1.15, 1.46], ["O", -1.6, 1.16, 1.46], ["Ba", 0.01, -3.07, -1.11], ["Ba", -2.86, -1.33, 1.26], ["Ba", 2.86, -1.34, 1.26], ["Ba", 0.0, 0.32, -3.42], ["Ba", -2.79, 1.92, -1.06], ["Ba", 0.0, 0.31, 3.54], ["Ba", 2.8, 1.93, -1.06], ["Ba", 0.0, 3.48, 1.21], ["Ti", -0.01, -3.09, 2.4], ["Ti", -2.83, -1.37, -2.34]]}}}, "notes": {"on all the methods": ["Charges from +1 to −1 were calculated, in a supercell of 60 atoms whose images lie 9.8 Å apart. There, at one mean-value k-point, away from Γ, VASP relaxed 54 defect structures with PBEsol, and then, with r²SCAN, the best at each charge that the defect held. A relaxation stops, often at its first step in the second functional, once it is predicted to gain under 4 meV more in the first or 8 meV in the second (16 after its first step), and that gain is counted. One that runs out of steps may have up to 50 meV left. The size correction (after Kumagai and Oba) uses a static permittivity of 24 to 47 by axis. Of the structures in PBEsol, 36 began from random distortions, at charges of +1, 0 and −1, and six of these came to no usable end. Where PBEsol left other forms near the best there, the lowest few were relaxed in r²SCAN too. Last, three in PBEsol began from the best structure of a nearby charge. That stage, with its finds carried to nearby charges, lowered the first supercell's own state by 0.06 eV at +1. Since the first supercell's size can decide between close structures, one more of them, at a charge of −1, was relaxed in r²SCAN in a larger one too. No clearly lower state came of that.", "Only the nearest neighbours are listed, so longer bonds may be left out.", "Every value leaves out spin–orbit coupling, which in r²SCAN hardly changes the host's gap.", "The host was relaxed with its symmetry kept. On a coarser k-mesh that both codes took, VASP's gap with the supercell's PAW files differs from our DFT code's in HSE06 by −0.079 eV (−2.0%), and in DD-RSH-CAM by −0.089 eV (−1.8%). The conduction-band bottom is set by our DFT code's gap, so depths below it from VASP's cells would change by as much against VASP's own.", "DD-RSH-CAM's share of exact exchange comes from the electronic permittivity in r²SCAN, and wasn't made self-consistent. Fitted to the screening in the random-phase approximation on r²SCAN's bands, its inverse range is 1.46 Å⁻¹.", "The search can still miss a lower structure. In 91 settled defects of a random sample, twelve further random starting structures at each charge that they held lowered the least energy at some Fermi level by over 0.1 eV in 11, in r²SCAN's first supercell. The median of those falls was 0.4 eV (17% of the gap), and the largest 1.9 eV. Counting unstable charges too, 27 of 424 states fell by over 0.1 eV. This record's values include no such further random structures.", "At a charge of +1, the stage with random starts replaced the search's earlier state, for a gain of under 0.5 eV. That earlier state didn't go on to any larger supercell or hybrid, where it could be the lower. ", "To scale any error here, 0.1 eV is 2.5% of this crystal's gap in HSE06. The tests and other runs of ours that the methods' notes cite mostly used earlier builds of the programs."], "on r²SCAN": ["Aligned by the mean electrostatic potential, HSE06's valence-band top lies 0.73 eV below r²SCAN's, and its conduction-band bottom 0.41 eV above r²SCAN's, whose gap is 2.83 eV with the supercell's settings. Unless it is said below, a deep level stays put while those edges move, so its depth changes by that edge's shift.", "With r²SCAN, VASP also relaxed the states that are stable or nearly so in a larger supercell, of 130 atoms whose images lie 12.7 Å apart, and corrected them likewise. That changed their energies by +0.11 eV at +1, +0.12 eV at 0 and +0.10 eV at −1. The results include those changes, while the structures and the relaxation that follows a capture are the first cell's. Any other charge takes the change of the nearest one that was repeated. Counting from the valence-band top, the first cell alone gave (+1/−1) at 2.67 eV. A still larger cell might move the formation energy by up to as much again, either way.", "The level (+1/−1) takes more than one electron at once (negative U), and there the charge 0 lies 0.41 eV higher.", "At a charge of +1, it has 6 O at 1.83 to 2.04 Å, where Ti had 6 O at 1.87 to 2.16 Å. At a charge of −1, it has 3 O at 1.86 Å, where Ti had 6 O at 1.87 to 2.16 Å (of which 3 O are now 2.45 Å away), and lies 0.3 Å off the site.", "At a charge of −1 the defect can capture a hole from the valence-band top, which frees 2.26 eV. The atoms then move, by 1.9 amu^½ Å in mass-weighted distance, and give 0.88 eV to phonons, so the emission peaks at 1.38 eV. Of that relaxation, 0.29 eV is the correction for the cell's size, mostly for the ions' polarisation beyond it. The motion and its forces are only those within the cell. By the forces that set off that motion, the phonons' mean energy is 75 meV, and so the Huang–Rhys factor is 12. That makes the band 0.60 eV wide at half its height in the cold, and 0.64 eV at 300 K. The two states' parabolas cross 0.54 eV up, which is the classical barrier to capture without light. Any error in HSE06's gap passes into these energies. This capture is at the level (0/−1), 2.26 eV above the valence-band top and 1.70 eV below the conduction-band bottom. That isn't among the levels above, since the state at a charge of 0 misses being stable by 0.41 eV where it comes nearest. In that state, with one unpaired electron, it has 5 O at 1.79 to 2.29 Å, where Ti had 6 O at 1.87 to 2.16 Å (of which 1 O is now 2.26 Å away). Stiff modes rule the phonons' mean energy, so the Huang–Rhys factor is a lower bound. The hole is taken from its band's edge, though by this method it first traps itself in this crystal, by 0.28 eV, which would lower the zero-phonon line by as much. In our tests of an earlier version of this method in GaN, emission peaks were 0.15 to 0.9 eV too low, or 4 to 26% of its gap.", "O₂ is taken as no richer than at 1000 K and 1 bar, and all else is at 0 K. With the Fermi level less than 0.92 eV above the valence-band top its energy is below zero, so it would form until it had pushed the Fermi level back.", "In such a compound of Ti, HSE06's gap may be too wide as well as too narrow, and the levels' depths err with it. The edges' error also passes into the formation energies of charged states, and of those with a shallow or localised carrier.", "The chemical potentials rest on energies at 0 K in r²SCAN, by our DFT code, of the elements, the host and any competing phases, each relaxed within its symmetry and searched for lower magnetic states in small cells. Those phases were picked from lists of known and predicted crystals by earlier calculations and learned potentials' estimates, so one may have been missed. Unmeasured cells that seem to be only the host with a little of the guest weren't counted."], "on HSE06": ["Our DFT code then relaxed the perfect cell and three of the defect's structures in HSE06, on the same lattice. The perfect cell's atoms moved by up to 0.04 Å, which gained 0.23 eV, and the defect's structures were given the same moves beforehand. The valence-band top and the gap of 4.16 eV are HSE06's by our DFT code for the crystal's own cell, whose atoms were relaxed likewise, but on a k-mesh and with its symmetry kept. That widened the gap by 0.20 eV.", "At each structure's end our DFT code searched for a lower electronic state, with the net spin free. The atoms were held in that search, so it can miss a state that is lower only once they have moved. For the states that count it found none more than 0.03 eV lower.", "With r²SCAN, VASP also relaxed the states that are stable or nearly so in a larger supercell, of 130 atoms whose images lie 12.7 Å apart, and corrected them likewise. That changed their energies by +0.11 eV at +1, +0.12 eV at 0 and +0.10 eV at −1. HSE06 wasn't run in that cell, and its energies at those charges are given the same changes. Any other charge takes the change of the nearest one that was repeated.", "As the Fermi level rises through the gap, the defect's charge goes from +1 to −1. (+1/−1) lies 2.73 eV above the valence-band top and 1.43 eV below the conduction-band bottom. It takes more than one electron at once (negative U), and there the charge 0 lies 0.56 eV higher.", "Counting from the valence-band top, the study from r²SCAN's energies, in HSE06's gap of 3.96 eV on r²SCAN's structure, has (+1/−1) at 2.67 eV.", "At a charge of +1, it has 5 O at 1.71 to 2.41 Å, where Ti had 6 O at 1.83 to 2.22 Å (of which 1 O is now 2.49 Å away). At a charge of −1, it has 3 O at 1.83 to 1.86 Å, where Ti had 6 O at 1.83 to 2.22 Å (of which 3 O are now 2.51 Å away), and lies 0.3 Å off the site.", "The defect's own relaxation in HSE06 gained 0.25 eV at +1, 0.13 eV at 0 and 0.12 eV at −1.", "In such a compound of Ti, HSE06's gap may be too wide as well as too narrow, and the levels' depths err with it."], "on DD-RSH-CAM": ["Our DFT code then relaxed the perfect cell and three of the defect's structures in DD-RSH-CAM, on the same lattice. The perfect cell's atoms moved by up to 0.04 Å, which gained 0.33 eV, and the defect's structures were given the same moves beforehand. The valence-band top and the gap of 5.19 eV are DD-RSH-CAM's by our DFT code for the crystal's own cell, whose atoms were relaxed likewise, but on a k-mesh and with its symmetry kept. That widened the gap by 0.26 eV. DD-RSH-CAM's share of exact exchange falls from 100% at short range to 19% at long range, which is the inverse of the crystal's electronic permittivity, and is half way between at 0.3 Å. Where a band edge is made of d levels whose shell isn't full, DD-RSH-CAM's gap can be far too wide: by 1 to 3 eV in the monoxides from MnO to NiO (Liu et al., 2020, J. Phys.: Condens. Matter 32, 015502). In our tests it is 0.7 eV too wide in TiO₂, whose shell is empty, and in LiCoO₂, whose cobalt has no moment, it is 6.5 eV where HSE06 gives 4.2.", "At each structure's end our DFT code searched for a lower electronic state, with the net spin free. The atoms were held in that search, so it can miss a state that is lower only once they have moved. For the states that count it found none more than 0.03 eV lower.", "With r²SCAN, VASP also relaxed the states that are stable or nearly so in a larger supercell, of 130 atoms whose images lie 12.7 Å apart, and corrected them likewise. That changed their energies by +0.11 eV at +1, +0.12 eV at 0 and +0.10 eV at −1. DD-RSH-CAM wasn't run in that cell, and its energies at those charges are given the same changes. Any other charge takes the change of the nearest one that was repeated.", "As the Fermi level rises through the gap, the defect's charge goes from +1 to −1. (+1/−1) lies 3.35 eV above the valence-band top and 1.84 eV below the conduction-band bottom. It takes more than one electron at once (negative U), and there the charge 0 lies 0.67 eV higher.", "Counting from the valence-band top, the study from r²SCAN's energies, in HSE06's gap of 4.0 eV, has (+1/−1) at 2.67 eV. That puts (+1/−1) 1.29 eV below HSE06's conduction-band bottom.", "At a charge of +1, it has 4 O at 1.70 Å, where Ti had 6 O at 1.82 to 2.22 Å (of which 2 O are now 2.57 to 2.61 Å away), and lies 0.3 Å off the site. At a charge of −1, it has 3 O at 1.81 Å, where Ti had 6 O at 1.82 to 2.22 Å (of which 3 O are now 2.57 Å away), and lies 0.4 Å off the site.", "The defect's own relaxation in DD-RSH-CAM gained 0.53 eV at +1, 0.21 eV at 0 and 0.20 eV at −1."]}, "run_times": ["HSE06 single point, with a search for lower states, in our DFT code (60 atoms): 247 s on 8 vCPUs (AMD EPYC).", "HSE06 relaxation, with a search for lower states, in our DFT code, 4 runs (60 atoms): 240 to 888 s each on 8 vCPUs (AMD EPYC, Intel Xeon).", "HSE06 band edges of the host in our DFT code (5 atoms): 7 s on 16 vCPUs (AMD EPYC).", "HSE06 relaxation of the host's own cell in our DFT code (5 atoms): 13 s on 8 vCPUs (AMD EPYC).", "HSE06 band edges of the host in our DFT code (5 atoms): 16 s on 8 vCPUs (Intel Xeon).", "DD-RSH-CAM single point, with a search for lower states, in our DFT code (60 atoms): 341 s on 8 vCPUs (AMD EPYC).", "DD-RSH-CAM relaxation, with a search for lower states, in our DFT code, 5 runs (60 atoms): 403 to 1,517 s each on 8 vCPUs (AMD EPYC, Intel Xeon).", "DD-RSH-CAM band edges of the host in our DFT code (5 atoms): 13 s on 16 vCPUs (AMD EPYC).", "DD-RSH-CAM relaxation of the host's own cell in our DFT code (5 atoms): 23 s on 8 vCPUs (AMD EPYC).", "DD-RSH-CAM band edges of the host in our DFT code (5 atoms): 83 s on 8 vCPUs (Intel Xeon).", "HSE06 single point of a reference in our DFT code, 2 runs (2 atoms): 37 to 57 s each on 8 vCPUs (AMD EPYC).", "r²SCAN single point, with a search for lower states, in our DFT code, 3 runs (60 atoms): 25 to 141 s each on 8 vCPUs (AMD EPYC, Intel Xeon).", "r²SCAN single point of a reference in our DFT code, 2 runs (2 atoms): 6 s each on 8 vCPUs (AMD EPYC)."]}